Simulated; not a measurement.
{"formula": "K3Mn2O8", "space_group": "C2/m", "property": "electric field gradients and quadrupole couplings", "method": {"name": "r²SCAN+U (U = 1.7 eV on Mn)", "program": "dft", "known_error": "In our tests on 74 crystals, none a known magnet or with a U, 83 quadrupole couplings lay typically 10% from the measured ones, but small ones can be far off, and in four salts with nearly degenerate d orbitals Fe's Mössbauer splittings were mostly 1.6 to 3 times too large."}, "notes": ["The gradients are for atoms at rest. Vzz is the tensor's principal value of largest size. A coupling is the size of eQVzz/h, for the isotope's tabulated quadrupole moment Q (Stone, IAEA, INDC(NDS)-0833, 2021). A site's number counts its element's sites in the structure's order.", "The gradients are those of the magnetic state, whose order, uneven filling of the orbitals or slight distortion can give a site a gradient or an asymmetry that the structure's symmetry forbids. Where it makes a site's atoms differ, the largest is given. An NQR line leaves out the hyperfine field of that order, which would split it.", "The remaining notes are on the crystal's structure and ground state.", "r²SCAN+U can choose the wrong magnetic order, or give one to a crystal that really has none."], "caution": "The crystal's structure or ground state is in some doubt; see the notes after the results.", "values": {"sites": {"K1": {"Vzz_1e21_V_per_m2": -2.84, "asymmetry": 0.14, "isotope": "39K", "quadrupole_coupling_size_MHz": 4.15, "highest_NQR_line_MHz": 2.08}, "K2": {"Vzz_1e21_V_per_m2": -0.88, "asymmetry": 0.33, "isotope": "39K", "quadrupole_coupling_size_MHz": 1.28, "highest_NQR_line_MHz": 0.653}, "Mn": {"Vzz_1e21_V_per_m2": 5.35, "asymmetry": 0.11, "Vzz_axis": "at 56° to its shortest bond (to O)", "isotope": "55Mn", "quadrupole_coupling_size_MHz": 42.7, "highest_NQR_line_MHz": 12.8}, "O1": {"Vzz_1e21_V_per_m2": 5.77, "asymmetry": 0.37, "isotope": "17O", "quadrupole_coupling_size_MHz": 3.57, "highest_NQR_line_MHz": 1.04}, "O2": {"Vzz_1e21_V_per_m2": 5.36, "asymmetry": 0.7, "isotope": "17O", "quadrupole_coupling_size_MHz": 3.32, "highest_NQR_line_MHz": 0.923}, "O3": {"Vzz_1e21_V_per_m2": 5.48, "asymmetry": 0.6, "isotope": "17O", "quadrupole_coupling_size_MHz": 3.39, "highest_NQR_line_MHz": 0.959}}}, "structure": {"cell": {"a": 9.91, "b": 5.726, "c": 7.779, "beta": 114.91}, "sites": [["K", "2a", 0, 0, 0], ["K", "4i", 0.2041, 0, 0.6108], ["Mn", "4i", 0.4084, 0, 0.2231], ["O", "4i", 0.28, 0, 0.3003], ["O", "4i", 0.3316, 0, 0.9948], ["O", "8j", 0.0115, 0.2703, 0.3015]], "relaxed_in": "r²SCAN+U (U = 1.7 eV on Mn)", "starting_structure": "a calculated one from the Materials Project"}, "ground_state": {"method": "r²SCAN+U", "program": "dft", "energy_above_hull_meV_per_atom": 41, "magnetic_order": "ferromagnetic", "kind_of_order_is_decided_in_this_method": false}, "notes_on_the_results": {"notes": ["By Löwdin's projections, Mn's d orbitals hold 5.16 electrons, and dxy + dx²−y² − (dxz + dyz)/2 − dz² is +0.18, with z along the axis of Vzz. These counts move charge from anions to cations, so they compare only between sites with like neighbours, and to about 0.03 electron. A positive imbalance makes Vzz more positive, but uneven p orbitals, which aren't counted, often outweigh it.", "At K1, K2, O1, O2 and O3, a coarser mesh of k-points may change the gradient by up to a quarter, or by 0.04 × 10²¹ V/m² where it is small.", "The remaining notes are on the crystal's structure and ground state.", "The crystal's structure is within 0.1 Å of space group R-3m.", "The crystal's relaxation began in space group P2_1/m with 26 atoms in the primitive cell, and ended within 0.03 Å of the higher symmetry of space group C2/m.", "The magnetic order is undecided, since the lowest states are too close to rank with confidence.", "The electrons with a U may settle in several states, and this is the lowest that a search found in this cell.", "The ground state's Fermi level lies about 0.3 eV above a gap of about 1.6 eV, with 1 electron between them for every 13 atoms.", "The crystal comes out as a metal with its U, which suits insulators: a U favours moments, and an order of charges or orbitals that would open a gap can be missed."]}, "run_times": {"this_property": ["r²SCAN+U single point with electric field gradients, 2 runs (26 atoms, spin-polarised): 77 s (144 k-points) and 2.1 min (270 k-points) on 16 vCPUs (AMD EPYC).", "r²SCAN+U single point (26 atoms, 240 k-points, spin-polarised): 2.6 min on 16 vCPUs (AMD EPYC).", "Together these used 97 vCPU-minutes."]}}